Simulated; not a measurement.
{"formula": "SrScF5", "space_group": "Immm", "property": "relaxed structure and formation energy", "method": {"name": "r²SCAN", "program": "dft", "known_error": "On oxides and halides in our tests, it missed measured formation enthalpies by 0.07 eV per atom and volumes by 1% on average. Its competing phases and elements may have used any of our builds. Put on one zero, their energies agreed within 0.13 meV per atom in nine of ten, but about one magnetic run in fifty ended in another state."}, "notes": ["A learned potential took the relaxation's first steps, and DFT finished it. No distortion of lower symmetry was looked for, except any that an order of spins or orbitals brings, so the crystal may be unstable against one.", "The hull is built from a list of measured and predicted phases of these elements, in the same method. Most of those were relaxed by a learned potential and then loosely by DFT, which in a few left the potential's cell as it was.", "In our tests the cohesive energies of 22 transition metals missed by 0.4 eV per atom on average, and a compound carries its elements' errors in proportion.", "A label such as F1 counts that element's sites, in the structure's order.", "The formation energy is relative to fcc Sr (ferromagnetic in r²SCAN, unlike the real metal; the moments lower that metal by about 8 meV per Sr atom), hcp Sc (ferromagnetic in r²SCAN, unlike the real metal; the moments lower that metal by about 40 meV per Sc atom) and F₂ molecules.", "Our list of phases has no other structure of this formula, so none was compared.", "The gap of a halide in r²SCAN is typically 25 to 35% too narrow, by our tests."], "values": {"formation_energy_eV_per_atom": -4.209, "energy_above_hull_meV_per_atom": 61, "cohesive_energy_eV_per_atom": 5.67, "band_gap_eV": 7.26, "gap_is_direct": true, "least_direct_gap_eV": 7.26, "density_g_per_cm3": 3.09, "volume_Å3_per_atom": 17.45, "magnetic_order": "none", "dimensions_of_bonding": 3, "is_polar": false, "nearest_neighbours_Å": {"Sc–F": 1.98, "Sr–F": 2.36}, "neighbours": {"Sr": "6 F (2 at 2.36 and 4 at 2.49 Å) [SrF₆ octahedron, angles 70 to 110°]", "Sc": "6 F (2 at 1.98, 2 at 2.03 and 2 at 2.04 Å) [ScF₆ octahedron]", "F1": "2 Sc at 2.04 Å (180° apart)", "F2": "1 Sc at 2.03 Å and 2 Sr at 2.49 Å", "F3": "1 Sc at 1.98 Å and 1 Sr at 2.36 Å"}, "lowest_mixture_of_other_formulas": [{"formula": "Sr2ScF7", "space_group": "P2_1/c", "share_of_atoms": 0.714, "formation_energy_eV_per_atom": -4.275, "structure_is_from": "the Materials Project"}, {"formula": "ScF3", "space_group": "Pm-3m", "share_of_atoms": 0.286, "formation_energy_eV_per_atom": -4.256, "structure_is_from": "the Materials Project"}], "energy_above_that_mixture_meV_per_atom": 61}, "structure": {"cell": {"a": 4.074, "b": 6.912, "c": 8.677}, "sites": [["Sr", "2a", 0, 0, 0], ["Sc", "2c", 0.5, 0.5, 0], ["F", "2d", 0.5, 0, 0.5], ["F", "4h", 0, 0.294, 0.5], ["F", "4i", 0, 0, 0.2721]], "relaxed_in": "r²SCAN", "before_relaxation": {"source": "a calculated one from the Alexandria database", "space_group": "Immm", "cell": {"a": 4.11, "b": 7.03, "c": 8.73}, "sites": [["Sr", "2a", 0, 0, 0], ["Sc", "2c", 0.5, 0.5, 0], ["F", "2d", 0.5, 0, 0.5], ["F", "4h", 0, 0.2929, 0.5], ["F", "4i", 0, 0, 0.2718]]}}, "notes_on_the_results": {"notes": ["Through its 6 F, Sr shares edges with 2 Sr, and corners with 6 Sc. Through its 6 F, Sc shares corners with 6 Sr and 2 Sc (Sc–F–Sc 180°).", "No moments survive from a start with parallel spins.", "The band gap is direct, at Γ."]}, "run_times": {"relaxation_and_ground_state": ["r²SCAN single point, 2 runs (7 atoms): 8 s (80 k-points, spin-polarised) and 8 s (360 k-points) on 4 vCPUs (AMD EPYC).", "r²SCAN relaxation (7 atoms, 80 k-points, 5 steps): 6 s on 4 vCPUs (AMD EPYC).", "r²SCAN single point with band energies, 2 runs (7 atoms, 80 k-points): 5 s (bands at 26 k-points) and 8 s (bands at 101 k-points) on 4 vCPUs (AMD EPYC).", "Together these used 2.3 vCPU-minutes."]}}